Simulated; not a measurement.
{"formula": "Sc6In2O", "space_group": "Fm-3m", "property": "magnetic ground state among collinear orders", "method": {"name": "r²SCAN", "program": "dft", "known_error": "On metals with no moment on V to Ni or in an f shell in our tests, it told rightly whether a magnet has a net moment or is an antiferromagnet in 4 of 7, gave moments to 7 of 18 that have no magnetic order, and made weak magnets' moments several times too large. Its competing phases and elements may have used one too. Put on one zero, their energies agreed within 0.13 meV per atom in nine of ten, but about one magnetic run in fifty ended in another state."}, "notes": ["The moments are spins alone, and a site's is that within a sphere whose radius is about 0.4 of its atom's shortest bond.", "The polarisation is averaged over about 0.1 eV.", "r²SCAN can give a metal moments that are too large, or that the real one lacks, and can choose the wrong order."], "caution": "Some of these results are doubtful; see the notes after them.", "values": {"magnetic_order": "ferromagnetic", "kind_of_order_is_decided_in_this_method": true, "net_moment_μB_per_formula_unit": 3.8, "magnetisation_T": 0.24, "site_moments_μB": {"Sc": 0.3, "In": -0.06}, "spin_polarisation_at_fermi_level_percent": 74, "list_of_orders": [{"order": "parallel spins", "energy_meV_per_magnetic_atom": 0}, {"order": "spins opposed in half of the bridged Sc–Sc pairs at 3.18 Å and all at 4.50 Å", "energy_meV_per_magnetic_atom": 9.1}, {"order": "spins opposed in 2/3 of the bridged Sc–Sc pairs at 3.18 Å and none at 4.50 Å (0.2 μB on only 2/3 of the Sc)", "energy_meV_per_magnetic_atom": 18.2}, {"order": "no moments", "energy_meV_per_magnetic_atom": 32}]}, "structure": {"cell": {"a": 8.981}, "sites": [["Sc", "24e", 0.2504, 0, 0], ["In", "8c", 0.25, 0.25, 0.25], ["O", "4a", 0, 0, 0]], "relaxed_in": "r²SCAN", "starting_structure": "a calculated one from the Alexandria database"}, "ground_state": {"method": "r²SCAN", "program": "dft", "energy_above_hull_meV_per_atom": 24}, "notes_on_the_results": {"notes": ["By their coarse meshes of k-points, the list's energies can be several meV off.", "The pairs that O bridges at over 140° are Sc–O–Sc at 4.50 Å (180°).", "This is the lowest state found from nine collinear starts. The list's distances and energies, per Sc, are from rougher runs with fewer k-points, on the structure relaxed from parallel spins. With the two compared states relaxed and with the full k-points, the best other state of short period lies 18.0 meV per Sc higher. An order that turns over less often, as with two layers up and two down, lies closer to parallel spins, at +7.7 meV per Sc with the full k-points, but isn't counted as the best other state."]}}